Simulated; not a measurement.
{"formula": "V2CuSn", "space_group": "P4/mmm", "property": "relaxed structure and formation energy", "method": {"name": "r²SCAN", "program": "dft", "known_error": "On magnetic metals in our tests, it missed measured formation enthalpies by 0.08 eV per atom and volumes by 2% on average. Its competing phases and elements may have used any of our builds. Put on one zero, their energies agreed within 0.13 meV per atom in nine of ten, but about one magnetic run in fifty ended in another state."}, "notes": ["A learned potential took the relaxation's first steps, and DFT finished it. No distortion of lower symmetry was looked for, except any that an order of spins or orbitals brings, so the crystal may be unstable against one.", "The values with spin–orbit coupling rest on a further run, with no atom moved and the spins started along c. All the others leave it out.", "The hull is built from a list of measured and predicted phases of these elements, in the same method. Most of those were relaxed by a learned potential and then loosely by DFT, which in a few left the potential's cell as it was.", "In our tests the cohesive energies of 22 transition metals missed by 0.4 eV per atom on average, and a compound carries its elements' errors in proportion.", "The states at the Fermi level are averaged over about 0.1 eV.", "The formation energy is relative to bcc V, fcc Cu and grey Sn.", "Our list of phases has no other structure of this formula, so none was compared.", "r²SCAN puts grey tin, the reference for Sn, about 0.1 eV per atom too far below white tin, the metal (against the real difference in Mehl et al., arXiv:2010.07168). So a metal's formation energy can be about 0.1 eV too high for each Sn atom, as our fit to measured intermetallics also finds, with a wide scatter. That changes its energy above the hull only where elemental Sn is a competing phase.", "r²SCAN can give a metal moments that are too large, or that the real one lacks, and can choose the wrong order.", "r²SCAN's large moments on V made several metals' volumes over 5% too large in our tests."], "values": {"formation_energy_eV_per_atom": -0.098, "energy_above_hull_meV_per_atom": 30, "cohesive_energy_eV_per_atom": 4.22, "band_gap_eV": 0.0, "states_at_fermi_level_per_eV_per_atom": 0.39, "unenhanced_sommerfeld_coefficient_mJ_per_K2_per_mol_of_atoms": 0.91, "density_g_per_cm3": 7.72, "volume_Å3_per_atom": 15.27, "magnetic_order": "antiferromagnetic", "kind_of_order_is_decided_in_this_method": true, "net_moment_μB_per_formula_unit": 0.0, "formation_energy_with_spin_orbit_eV_per_atom": -0.097, "band_gap_with_spin_orbit_eV": 0.0, "states_at_fermi_level_with_spin_orbit_per_eV_per_atom": 0.39, "dimensions_of_bonding": 3, "is_polar": false, "nearest_neighbours_Å": {"Cu–Sn": 2.7, "V–V": 2.7}, "neighbours": {"V": "4 V at 2.70 Å, 4 Cu at 2.83 Å and 4 Sn at 2.83 Å [cuboctahedron]", "Cu": "4 Sn at 2.70 Å and 8 V at 2.83 Å [cuboctahedron]", "Sn": "4 Cu at 2.70 Å and 8 V at 2.83 Å [cuboctahedron]"}, "shortest_distances_of_other_pairs_Å": {"Cu–Cu": 3.82, "Sn–Sn": 3.82}, "lowest_mixture_of_other_formulas": [{"formula": "V2Sn", "space_group": "I4/mmm", "share_of_atoms": 0.75, "formation_energy_eV_per_atom": -0.17, "structure_is_from": "OQMD"}, {"formula": "Cu", "share_of_atoms": 0.25}], "energy_above_that_mixture_meV_per_atom": 30}, "structure": {"cell": {"a": 3.822, "c": 4.182}, "sites": [["V", "2e", 0, 0.5, 0.5], ["Cu", "1a", 0, 0, 0], ["Sn", "1c", 0.5, 0.5, 0]], "relaxed_in": "r²SCAN", "before_relaxation": {"source": "a calculated one from the Alexandria database", "space_group": "P4/mmm", "cell": {"a": 3.751, "c": 4.245}, "sites": [["V", "2e", 0, 0.5, 0.5], ["Cu", "1a", 0, 0, 0], ["Sn", "1c", 0.5, 0.5, 0]]}}, "run_times": {"relaxation_and_ground_state": ["The learned potential PET-OMat, first guess at the structure, which DFT may not use (4 atoms): 10 s on 4 vCPUs (AMD EPYC).", "r²SCAN single point, 19 runs: from 4 s (4 atoms, 588 k-points, light settings) to 43 s (8 atoms, 726 k-points, spin-polarised) on 4 vCPUs, summing to 3.8 min.", "r²SCAN relaxation, 2 runs (4 atoms, 588 k-points): 11 s (6 steps) and 13 s (5 steps) on 4 vCPUs (Intel Xeon).", "r²SCAN relaxation, 2 runs: 12 s (4 atoms, 3,600 k-points, 5 steps) and 14 s (8 atoms, 294 k-points, spin-polarised, 6 steps) on 16 vCPUs (Intel Xeon).", "r²SCAN single point with band energies (8 atoms, 726 k-points, bands at 178 k-points, spin-polarised): 10 s on 16 vCPUs (AMD EPYC).", "r²SCAN single point with density of states (8 atoms, 144 k-points, 1,152-point k-mesh for the density of states, spin-polarised): 6 s on 16 vCPUs (AMD EPYC).", "r²SCAN+SOC single point with density of states (8 atoms, 144 k-points, 1,152-point k-mesh for the density of states): 24 s on 16 vCPUs (AMD EPYC).", "Together these used 35 vCPU-minutes."]}}